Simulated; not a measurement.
{"formula": "Nb2WZn", "space_group": "P4/mmm", "property": "plasma frequency and Fermi velocity", "method": {"name": "r²SCAN", "program": "The DFT code and BoltzTraP2 26.3.1", "known_error": "In our tests on 28 metals, its plasma frequencies missed the measured ones by 13% in the median and were mostly too high, most of all in the magnets Fe and FeSn, at 1.7 and 2.6 times the measured."}, "notes": ["BoltzTraP2 interpolated the bands from 720 irreducible k-points. The sums over the Fermi surface are at 300 K, without spin–orbit coupling. The plasma frequency is Drude's, unscreened. All electrons are taken to have one mean free path λ, which isn't calculated. Correlations that make electrons heavier are left out."], "values": {"plasma_frequency_eV": 3.69, "rms_fermi_velocity_1e5_m_per_s": 5.2, "resistivity_times_mean_free_path_1e-16_ohm_m2": 19.8, "lowest_plasma_frequency_eV": 3.38, "highest_plasma_frequency_eV": 3.83, "resistivity_times_mean_free_path_along_best_axis_1e-16_ohm_m2": 18.4, "resistivity_times_mean_free_path_along_worst_axis_1e-16_ohm_m2": 23.4}, "structure": {"cell": {"a": 3.285, "c": 6.107}, "sites": [["Nb", "2g", 0, 0, 0.2492], ["W", "1c", 0.5, 0.5, 0], ["Zn", "1d", 0.5, 0.5, 0.5]], "relaxed_in": "r²SCAN", "starting_structure": "a calculated one from the Alexandria database"}, "ground_state": {"method": "r²SCAN", "program": "dft", "energy_above_hull_meV_per_atom": 85, "magnetic_order": "none"}, "notes_on_the_results": {"notes": ["The plasma frequency is 3.83 eV in the ab plane and 3.38 along c, with a root mean square of 3.69. On their own k-mesh, these sums have 0.32 states per eV and atom at the Fermi level.", "The resistivity times λ is 18.4 × 10⁻¹⁶ Ω m² in the ab plane and 23.4 along c, with a harmonic mean of 19.8."]}, "run_times": {"this_property": ["r²SCAN single point with band energies, 5 runs (4 atoms, 648 k-points): from 9 s (bands at 126 k-points) to 17 s (bands at 720 k-points) on 4 vCPUs (Intel Xeon), summing to 65 s.", "BoltzTraP2, band interpolation and Boltzmann transport, 3 runs (4 atoms, 5 bands): from 6 s (126 irreducible k-points) to 11 s (720 irreducible k-points) on 4 vCPUs (AMD EPYC), summing to 24 s.", "Together these used 5.9 vCPU-minutes."]}}